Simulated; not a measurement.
{"formula": "NaTl3In4I8", "space_group": "R-3m", "property": "orbital make-up of the electronic states", "method": {"name": "r²SCAN+rVV10, with Löwdin's projections of the states", "program": "our DFT code", "known_error": "In our tests on 61 crystals, our DFT code and VASP agreed within 0.05 eV on a centre and 1 point on a share nine times in ten, but another choice of orbitals often changes a share by 10 to 60% of itself, and typically moves a centre by 0.1 eV, or by 0.3 for an early metal's d and 0.7 for a metal's p."}, "notes": ["Our DFT code projects the states on free atoms' orbitals, made orthogonal by Löwdin's method, and our own script averages over energy, so counts and shares are approximate.", "A shell's centre is the mean energy of the middle 80% of its filled states, over all its element's atoms, and its marks are the means around their 10% and 90% points. Its count includes its share of the bonds, so a formally empty shell has one too.", "Energies are from the valence-band top, and states are counted down to −17 eV. A shell may have gaps between its marks, so its centre is a mean and needn't be a level. Weight in a distant band can pull a mark far out, and the centre too.", "The shares of the highest filled and the lowest empty state are means over any states that are degenerate with them. Those within 0.3 eV can differ, since a flatter band nearby can outweigh that state.", "The rest of the states lies in shells that aren't named, such as most elements' outer s, or in no orbital, as between the atoms. Most metals' empty p shells aren't projected on, so their neighbours' counts and shares take in part of that weight.", "These states are calculated without spin–orbit coupling, which would split I 5p, In 5p and Tl 6p.", "The remaining notes are on the crystal's structure and ground state.", "Without spin–orbit coupling, the gap in r²SCAN+rVV10 of a halide of Tl or Pb is typically about 10% too narrow.", "With spin–orbit coupling a gap in r²SCAN+rVV10 is usually too narrow, so it needn't be nearer the real one than the gap without."], "values": {"filled_shells": {"Tl 6s": {"electrons_per_atom": 2.0, "centre_eV": -4.85, "lower_mark_eV": -5.8, "upper_mark_eV": -1.4}, "Tl 6p": {"electrons_per_atom": 1.0, "centre_eV": null, "lower_mark_eV": null, "upper_mark_eV": -1.2}, "In 5s": {"electrons_per_atom": 1.9, "centre_eV": -3.22, "lower_mark_eV": -4.9, "upper_mark_eV": -0.6}, "In 5p": {"electrons_per_atom": 1.0, "centre_eV": null, "lower_mark_eV": null, "upper_mark_eV": -2.0}, "I 5p": {"electrons_per_atom": 5.3, "centre_eV": -2.55, "lower_mark_eV": -4.3, "upper_mark_eV": -1.2}}, "shares_within_0.3_eV_of_the_valence_band_top_percent": {"I 5p": 52, "In 5s": 31, "Tl 6s": 11, "Tl 6p": 3, "In 5p": 1, "the rest": 2}, "shares_within_0.3_eV_of_the_conduction_band_bottom_percent": {"In 5p": 44, "Tl 6p": 36, "I 5p": 3, "the rest": 16}, "shares_of_the_highest_filled_state_percent": {"I 5p": 55, "In 5s": 31, "Tl 6s": 13, "the rest": 1}, "shares_of_the_lowest_empty_state_percent": {"In 5p": 41, "Tl 6p": 41, "the rest": 18}}, "structure": {"cell": {"a": 9.717, "c": 23.77}, "sites": [["Na", "3a", 0, 0, 0], ["Tl", "9e", 0.5, 0, 0], ["In", "3b", 0, 0, 0.5], ["In", "9d", 0.5, 0, 0.5], ["I", "6c", 0, 0, 0.2489], ["I", "18h", 0.1602, 0.8398, 0.0811]], "relaxed_in": "r²SCAN+rVV10", "starting_structure": "a calculated one from the Alexandria database"}, "ground_state": {"method": "r²SCAN+rVV10", "program": "our DFT code", "energy_above_hull_meV_per_atom": 48, "magnetic_order": "none"}, "notes_on_the_results": {"notes": ["Part of Tl 6p lies far down, among the s bands, which pull its lower mark down to −12.7 eV, and can pull its centre too, which comes out at −4.18 eV, so neither is given as a value.", "Part of In 5p lies far down, among the s bands, which pull its lower mark down to −12.8 eV, and can pull its centre too, which comes out at −4.11 eV, so neither is given as a value."]}, "run_times": {"this_property": ["Our DFT code, r²SCAN+rVV10 single point with density of states (16 atoms, 4×4×4 k-mesh, 7×7×7 k-mesh for the density of states): 56 s on 16 vCPUs (Intel Xeon)."]}}